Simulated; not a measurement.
{"formula": "Pt8Sn", "space_group": "I4/mmm", "property": "Mössbauer parameters", "of": {"nucleus": "119Sn"}, "method": {"name": "r²SCAN", "program": "dft", "known_error": "In our tests its isomer shifts missed 27 measured ones by 0.12 mm/s on average, and its splittings were typically a quarter off, and too large for tin(II)."}, "notes": ["The parameters are for atoms at rest. Velocities are for the γ ray of 23.87 keV. The splitting has the sign of eQVzz, for the excited level's tabulated quadrupole moment Q of −132 mb (Stone, IAEA, INDC(NDS)-0833, 2021).", "The isomer shift is against CaSnO₃ or SnO₂, from the density at the nucleus by a straight line that is fitted to the measured shifts of 27 sites. How well it ranks similar crystals hasn't been tested.", "Spin–orbit coupling is left out, which can move the gradients at and beside Pt and Sn. In our tests it moved some heavy elements' by next to nothing, and Bi's in Bi₂Se₃ by over half."], "structure": {"cell": {"a": 8.427, "c": 3.977}, "sites": [["Pt", "8h", 0.3336, 0.3336, 0], ["Pt", "8i", 0.3335, 0, 0], ["Sn", "2a", 0, 0, 0]], "relaxed_in": "r²SCAN", "starting_structure": "a calculated one from the Alexandria database"}, "values": {"sites": {"Sn": {"isomer_shift_mm_per_s": 1.02, "quadrupole_splitting_mm_per_s": -0.03, "Vzz_1e21_V_per_m2": 0.39, "asymmetry": 0, "Vzz_axis": "along c"}}}, "ground_state": {"method": "r²SCAN", "program": "dft", "energy_above_hull_meV_per_atom": 5, "magnetic_order": "none"}, "notes_on_the_results": {"notes": ["By Löwdin's projections, Sn's valence shell holds 1.31 s and 2.69 p electrons, of which the p orbital along the axis of Vzz holds 0.88 electrons, and the two across it 0.90 each on average. These counts move charge from anions to cations, so they compare only between sites with like neighbours, and to about 0.03 electron. In our tests an imbalance of under 0.2 electron followed the gradient poorly. In a few test crystals an s electron was worth about +3.6 mm/s of shift, and a p electron −0.4."]}, "run_times": {"this_property": ["r²SCAN single point with electric field gradients (9 atoms, 3,000 k-points): 18 s on 16 vCPUs (AMD EPYC).", "r²SCAN single point with electric field gradients (9 atoms, 1,280 k-points): 31 s on 4 vCPUs (AMD EPYC).", "r²SCAN single point (9 atoms, 648 k-points): 30 s on 4 vCPUs (AMD EPYC).", "Together these used 8.9 vCPU-minutes."]}}